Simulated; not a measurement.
{"formula": "MgCd", "space_group": "Pmma", "property": "Seebeck coefficient against doping and temperature", "of": {"carriers": "holes"}, "method": {"name": "Boltzmann equation at a constant relaxation time, on r²SCAN's bands with spin–orbit coupling", "program": "The DFT code and BoltzTraP2 26.3.1", "known_error": "In our tests on six undoped semimetals at 300 K, it had the wrong sign in four, and missed the measured coefficients by 9 to 177 μV/K. In later tests with the DFT code on ScAs and WSi₂, whose bands overlap by over 1 eV, it had the right signs, and missed their small coefficients by up to 7 μV/K. Our only test on a doped crystal whose bands overlap by over 0.1 eV in r²SCAN was Cu₃SbSe₄, which is really a semiconductor, and there it missed measured coefficients by up to 340 μV/K."}, "notes": ["Each mass is that of one parabolic band with as many holes and the same conductivity or Seebeck coefficient. Those are of the holes alone, and count the undoped crystal's own among them.", "The values without an axis are for grains of all orientations side by side.", "While one sign of carrier conducts, the coefficient depends on how the relaxation time changes with energy, and not on its length. The second set of values has scattering in proportion to the density of states, which in doped crystals missed measurements by more, nearly always falling short, and sometimes had the wrong sign. Among undoped semimetals it had the measured sign in CoSi, NbP, NbAs, TaAs and ScAs, but on r²SCAN's bands not in Fe₂VAl.", "Doping only moves the Fermi level in the static crystal's bands, which is crude at 10²¹ per cm³. Phonon drag and polarons are left out, and whether the crystal can be so doped or so heated isn't calculated."], "caution": "Some of these results are doubtful; see the notes after them.", "values": {"seebeck_coefficient_microvolt_per_K": null}, "structure": {"cell": {"a": 4.953, "b": 3.213, "c": 5.248}, "sites": [["Mg", "2e", 0.25, 0, 0.1828], ["Cd", "2f", 0.25, 0.5, 0.6796]], "relaxed_in": "r²SCAN", "starting_structure": "a measured one from the Crystallography Open Database"}, "ground_state": {"method": "r²SCAN", "program": "dft", "energy_above_hull_meV_per_atom": 0, "magnetic_order": "none"}, "notes_on_the_results": {"notes": ["The interpolation misses further points by about 22 meV, which is more than our check allows. So the figures are only a guide, and aren't counted as this crystal's values.", "The undoped crystal's own electrons and holes change the coefficient by 10 μV/K or more up to 10²¹ per cm³ at 300 K, up to 10²¹ at 600 K and up to 10²¹ at 900 K, and the second set's often at heavier doping and lower temperature too. Those values hang on the overlap, and on giving electrons and holes the same relaxation time. r²SCAN can close a real gap.", "The bands have an overlap of 2.48 eV, against an overlap of 2.31 eV without spin–orbit coupling. A narrow gap or an overlap can change much with the method, and these results with it.", "Within 0.3 eV of their top, the valence bands have maxima at the zone-boundary point k = (0, 0.5, 0) (one valley), at a point near k = (0.06, 0.25, 0.35) (8 valleys, 0.16 eV lower), at a point near k = (0, 0.45, 0.1) (4 valleys, 0.20 eV lower) and at the zone-boundary point k = (0, 0.5, 0) (one valley, 0.28 eV lower). Here k is in the reciprocal axes of the conventional cell. Valleys with a barrier of under 15 meV between them count as one.", "BoltzTraP2 interpolated the bands from 678 k-points that symmetry leaves distinct, and misses further points in and around the overlap by about 22 meV.", "If the real crystal has a gap, even HSE06 may leave it too narrow or closed, since the structure was relaxed without one, which can move the bonds that set it.", "The undoped values hang on the overlap, and the coefficient above all on the assumption that electrons and holes have the same relaxation time.", "The highest power factor is sought among the dopings of 10¹⁷ to 10²¹ per cm³ that give the coefficient the carriers' own sign, and leave the Fermi level within 0.5 eV of the overlap. At 600 and 900 K it is still rising at one of those limits. At 300, 600 and 900 K its coefficient is under 100 μV/K in size, so the carriers' own conduction of heat would leave a poor thermoelectric.", "The remaining notes are on the crystal's structure and ground state.", "Only estimates put some other structures of this formula higher, so one may still be lower. They rest on stored DFT results in the DFT code's r²SCAN."]}, "run_times": {"this_property": ["r²SCAN+SOC single point with band energies, 4 runs (4 atoms, 600 k-points): from 9 s (bands at 265 k-points) to 18 s (bands at 285 k-points) on 16 vCPUs, summing to 59 s.", "BoltzTraP2, band interpolation and Boltzmann transport (4 atoms, 8 bands, 678 irreducible k-points): 49 s on 4 vCPUs (AMD EPYC).", "BoltzTraP2, band interpolation and search for valleys (4 atoms, 8 bands, 678 irreducible k-points): 43 s on 4 vCPUs (AMD EPYC).", "Together these used 22 vCPU-minutes."]}}